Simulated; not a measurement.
{"formula": "Na2Ni2PaS4", "space_group": "C2/m", "property": "relaxed structure and formation energy", "method": {"name": "r²SCAN", "program": "dft", "known_error": "On compounds of Pa to Cm in our tests, with or without rVV10, it missed over 50 measured formation enthalpies by 0.07 to 0.08 eV per atom and 147 volumes by 2.2% on average. Its competing phases and elements may have used any of our builds. Put on one zero, their energies agreed within 0.13 meV per atom in nine of ten, but about one magnetic run in fifty ended in another state."}, "notes": ["A learned potential took the relaxation's first steps, and DFT finished it. No distortion of lower symmetry was looked for, except any that an order of spins or orbitals brings, so the crystal may be unstable against one.", "The values with spin–orbit coupling rest on a further run, with no atom moved and the spins started along c. All the others leave it out. With Pa to Cm we haven't tested the coupling's effect on the formation energy against measurement, and it can differ much between functionals and between programs.", "The hull is built from a list of measured and predicted phases of these elements, in the same method. Most of those were relaxed by a learned potential and then loosely by DFT, which in a few left the potential's cell as it was.", "In our tests the cohesive energies of 22 transition metals missed by 0.4 eV per atom on average, and a compound carries its elements' errors in proportion.", "In our tests the cohesive energies of Th to Cm missed by up to 1 eV per atom.", "A label such as S1 counts that element's sites, in the structure's order.", "Our list of phases has no other structure of this formula, so none was compared.", "Few compounds of Pa have been made, so a missing competing phase is likelier than usual.", "Protactinium has no stable isotope, so this crystal is radioactive.", "Its gap is called direct or indirect in the zone of the magnetic cell, which is twice as large as the crystal's primitive cell and folds its bands.", "r²SCAN's large moments can open a gap in a chalcogenide or pnictide of Fe, Co or Ni that is really a metal, as FeSe is, though a real gap may also be over twice as wide.", "r²SCAN can choose the wrong magnetic order, or give one to a crystal that really has none."], "structure": {"cell": {"a": 13.633, "b": 3.773, "c": 7.163, "beta": 111.94}, "sites": [["Na", "4i", 0.1362, 0, 0.5683], ["Ni", "4i", 0.3168, 0, 1.0024], ["Pa", "2a", 0, 0, 0], ["S", "4i", 0.2088, 0, 0.1892], ["S", "4i", 0.4816, 0, 0.2532]], "relaxed_in": "r²SCAN", "before_relaxation": {"source": "a calculated one from the Alexandria database", "space_group": "C2/m", "cell": {"a": 13.661, "b": 3.793, "c": 7.135, "beta": 110.85}, "sites": [["Na", "4i", 0.1366, 0, 0.5677], ["Ni", "4i", 0.3156, 0, 0.9973], ["Pa", "2a", 0, 0, 0], ["S", "4i", 0.207, 0, 0.1908], ["S", "4i", 0.4784, 0, 0.2512]]}}, "values": {"formation_energy_eV_per_atom": -1.252, "energy_above_hull_meV_per_atom": 53, "cohesive_energy_eV_per_atom": 4.55, "band_gap_eV": 0.19, "gap_is_direct": false, "least_direct_gap_eV": 0.32, "density_g_per_cm3": 5.08, "volume_Å3_per_atom": 18.99, "magnetic_order": "antiferromagnetic", "kind_of_order_is_decided_in_this_method": true, "net_moment_μB_per_formula_unit": 0.0, "formation_energy_with_spin_orbit_eV_per_atom": -1.257, "band_gap_with_spin_orbit_eV": 0.17, "dimensions_of_bonding": 3, "is_polar": false, "nearest_neighbours_Å": {"Ni–S": 2.28, "Pa–S": 2.66, "Na–S": 2.88}, "neighbours": {"Na": "7 S at 2.88 to 3.22 Å and 1 Ni at 3.16 Å", "Ni": "4 S (2 at 2.28, 1 at 2.29 and 1 at 2.33 Å), 2 Ni at 2.61 Å and 2 Pa at 3.13 Å [NiS₄ tetrahedron, angles 101 to 112°]", "Pa": "6 S (2 at 2.66 and 4 at 2.69 Å) and 4 Ni at 3.13 Å [PaS₆ octahedron]", "S1": "3 Ni (2 at 2.28 and 1 at 2.33 Å), 1 Pa at 2.66 Å and 3 Na (2 at 2.88 and 1 at 3.22 Å)", "S2": "1 Ni at 2.29 Å, 2 Pa at 2.69 Å and 4 Na (2 at 3.05 and 2 at 3.09 Å)"}, "shortest_distances_of_other_pairs_Å": {"Na–Na": 3.47, "Pa–Pa": 3.77, "Na–Pa": 3.79}, "lowest_mixture_of_other_formulas": [{"formula": "Na3PaS4", "space_group": "P2/c", "share_of_atoms": 0.533, "formation_energy_eV_per_atom": -1.7, "structure_is_by_analogy": true}, {"formula": "NaPa2S5", "space_group": "P2_1/c", "share_of_atoms": 0.178, "formation_energy_eV_per_atom": -1.835, "structure_is_by_analogy": true}, {"formula": "Ni3S2", "space_group": "R32", "share_of_atoms": 0.167, "formation_energy_eV_per_atom": -0.432, "structure_is_from": "the Materials Project"}, {"formula": "Ni", "share_of_atoms": 0.122}], "energy_above_that_mixture_meV_per_atom": 53}, "notes_on_the_results": {"notes": ["Through its 7 S, Na shares faces with 3 Na and 1 Pa, edges with 4 Na, 3 Ni and 1 Pa, and corners with 7 Ni and 6 Pa. Through its 4 S, Ni shares edges with 3 Na, 2 Ni and 2 Pa, and corners with 7 Na, 2 Ni (Ni–S–Ni 112°) and 1 Pa. Through its 6 S, Pa shares faces with 2 Na, edges with 2 Na, 4 Ni and 2 Pa, and corners with 12 Na and 2 Ni.", "The formation energy is relative to bcc Na, ferromagnetic fcc Ni, tetragonal Pa and orthorhombic S₈.", "Spin–orbit coupling changes the gap by at most a third, and on average narrows the direct gaps by under a third of the least one, so the bands are taken not to be inverted by it."]}, "run_times": {"relaxation_and_ground_state": ["The learned potential PET-OMat, first guess at the structure, which DFT may not use (9 atoms): 8 s on 4 vCPUs (Intel Xeon).", "r²SCAN single point, 2 runs (9 atoms): 18 s (288 k-points, light settings) and 19 s (60 k-points, spin-polarised) on 4 vCPUs (Intel Xeon).", "r²SCAN single point, 20 runs (spin-polarised): from 16 s (9 atoms, 288 k-points, light settings) to 2.2 min (18 atoms, 320 k-points) on 16 vCPUs, summing to 12 min.", "r²SCAN relaxation, 2 runs (spin-polarised, 6 steps): 32 s (9 atoms, 240 k-points) and 35 s (18 atoms, 4×4×4 k-mesh) on 16 vCPUs (Intel Xeon).", "r²SCAN single point with band energies, 4 runs (18 atoms, spin-polarised): from 31 s (36 k-points, bands at 16 k-points) to 2.7 min (320 k-points, bands at 239 k-points) on 16 vCPUs (Intel Xeon), summing to 8.4 min.", "r²SCAN+SOC single point with band energies, 2 runs (18 atoms, 36 k-points): 72 s (with a search for the band edges over many further k-points) and 81 s (bands at 16 k-points) on 16 vCPUs (Intel Xeon).", "Together these used 6.4 vCPU-hours."]}}